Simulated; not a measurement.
{"formula": "TaPd2Cu", "space_group": "Pmmn", "property": "relaxed structure and formation energy", "method": {"name": "r²SCAN", "program": "dft", "known_error": "On alloys and other crystals with few anions or none in our tests, it missed measured formation enthalpies by 0.05 eV per atom and volumes by 1.5% on average. Its competing phases and elements may have used any of our builds. Put on one zero, their energies agreed within 0.13 meV per atom in nine of ten, but about one magnetic run in fifty ended in another state."}, "notes": ["A learned potential took the relaxation's first steps, and DFT finished it. No distortion of lower symmetry was looked for, except any that an order of spins or orbitals brings, so the crystal may be unstable against one.", "The values with spin–orbit coupling rest on a further run, with no atom moved. All the others leave it out.", "The hull is built from a list of measured and predicted phases of these elements, in the same method. Most of those were relaxed by a learned potential and then loosely by DFT, which in a few left the potential's cell as it was.", "In our tests the cohesive energies of 22 transition metals missed by 0.4 eV per atom on average, and a compound carries its elements' errors in proportion.", "The states at the Fermi level are averaged over about 0.1 eV.", "The formation energy is relative to bcc Ta, fcc Pd (ferromagnetic in r²SCAN, unlike the real metal; the moments lower that metal by about 10 meV per Pd atom) and fcc Cu.", "Our list of phases has no other structure of this formula, so none was compared."], "values": {"formation_energy_eV_per_atom": -0.32, "energy_above_hull_meV_per_atom": 22, "cohesive_energy_eV_per_atom": 5.33, "band_gap_eV": 0.0, "states_at_fermi_level_per_eV_per_atom": 0.48, "unenhanced_sommerfeld_coefficient_mJ_per_K2_per_mol_of_atoms": 1.13, "density_g_per_cm3": 13.05, "volume_Å3_per_atom": 14.55, "magnetic_order": "none", "formation_energy_with_spin_orbit_eV_per_atom": -0.323, "band_gap_with_spin_orbit_eV": 0.0, "states_at_fermi_level_with_spin_orbit_per_eV_per_atom": 0.46, "dimensions_of_bonding": 3, "is_polar": false, "nearest_neighbours_Å": {"Ta–Pd": 2.65, "Pd–Cu": 2.71}, "neighbours": {"Ta": "8 Pd (2 at 2.65, 4 at 2.76 and 2 at 2.80 Å) and 4 Cu (2 at 2.72 and 2 at 2.75 Å) [anticuboctahedron]", "Pd": "4 Ta (1 at 2.65, 2 at 2.76 and 1 at 2.80 Å), 4 Pd (1 at 2.70, 1 at 2.74 and 2 at 2.80 Å) and 4 Cu (1 at 2.71, 1 at 2.72 and 2 at 2.75 Å) [anticuboctahedron]", "Cu": "8 Pd (2 at 2.71, 2 at 2.72 and 4 at 2.75 Å) and 4 Ta (2 at 2.72 and 2 at 2.75 Å) [anticuboctahedron]"}, "shortest_distances_of_other_pairs_Å": {"Ta–Ta": 3.84, "Cu–Cu": 3.89}, "lowest_mixture_of_other_formulas": [{"formula": "TaPd2", "space_group": "Immm", "share_of_atoms": 0.75, "formation_energy_eV_per_atom": -0.456, "structure_is_from": "the Materials Project"}, {"formula": "Cu", "share_of_atoms": 0.25}], "energy_above_that_mixture_meV_per_atom": 22}, "structure": {"origin_choice": 2, "cell": {"a": 4.542, "b": 5.441, "c": 4.709}, "sites": [["Ta", "2a", 0.25, 0.25, 0.1565], ["Pd", "4e", 0.25, 0.5017, 0.6739], ["Cu", "2b", 0.25, 0.75, 0.1716]], "relaxed_in": "r²SCAN", "before_relaxation": {"source": "a calculated one, made by putting other elements into a structure from the Materials Project or the Crystallography Open Database and relaxing it with the learned potential PET-OMat", "space_group": "Pmmn", "origin_choice": 2, "cell": {"a": 4.589, "b": 5.462, "c": 4.75}, "sites": [["Ta", "2a", 0.25, 0.25, 0.1575], ["Pd", "4e", 0.25, 0.501, 0.6731], ["Cu", "2b", 0.25, 0.75, 0.1687]]}}, "notes_on_the_results": {"notes": ["No lower state came from starting with parallel or opposed spins."]}, "run_times": {"relaxation_and_ground_state": ["The learned potential PET-MAD, first guess at the structure, which DFT may not use (8 atoms): 12 s on 4 vCPUs (AMD EPYC).", "r²SCAN single point, 11 runs: from 6 s (8 atoms, 256 k-points, light settings) to 55 s (16 atoms, 128 k-points, spin-polarised, light settings) on 4 vCPUs, summing to 4.0 min.", "r²SCAN relaxation (8 atoms, 336 k-points, 5 steps): 18 s on 4 vCPUs (Intel Xeon 6975P-C).", "r²SCAN single point with band energies (8 atoms, 360 k-points, bands at 320 k-points): 53 s on 4 vCPUs (Intel Xeon Platinum 8259CL).", "r²SCAN single point with density of states (8 atoms, 192 k-points, 1,536-point k-mesh for the density of states): 15 s on 4 vCPUs (AMD EPYC 9R45).", "r²SCAN+SOC single point with density of states (8 atoms, 192 k-points, 1,536-point k-mesh for the density of states): 68 s on 4 vCPUs (AMD EPYC 9R45).", "Together these used 27 vCPU-minutes."]}}